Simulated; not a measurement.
{"formula": "TaPd3", "space_group": "I4/mmm", "property": "relaxed structure and ground state", "method": {"name": "AM05", "program": "VASP 6.6.1", "in_general": "The crystal is relaxed with density functional theory in VASP, a plane-wave PAW code, using AM05, a GGA functional, with spin. DFT starts from a learned potential's guess (PET-MAD or PET-OMat) where that lies near the starting structure, and from the starting structure too where the guess goes far. A few collinear magnetic orders are tried wherever a moment survives, and the relaxation keeps the starting symmetry unless such an order lowers it. All this is at 0 K, for perfectly ordered crystals, without zero-point energy, spin–orbit coupling, a Hubbard U or long-range dispersion forces. VASP gives the energies, forces and stresses, and our own optimiser moves the atoms and the cell, with the stress corrected for the finite cutoff."}, "values": {"volume_Å3_per_atom": 14.86, "density_g_per_cm3": 13.97, "formation_energy_eV_per_atom": -0.526, "band_gap_eV": 0.0, "magnetic_order": "none"}, "structure": {"cell": {"a": 3.87, "c": 7.94}, "sites": [["Ta", "2a", 0, 0, 0], ["Pd", "2b", 0, 0, 0.5], ["Pd", "4d", 0, 0.5, 0.25]], "relaxed_in": "AM05", "starting_structure": "a measured one from the Crystallography Open Database", "before_relaxation": {"space_group": "I4/mmm", "cell": {"a": 3.88, "c": 7.978}, "sites": [["Ta", "2a", 0, 0, 0], ["Pd", "2b", 0, 0, 0.5], ["Pd", "4d", 0, 0.5, 0.25]]}}, "measured": ["Measured at an unlisted temperature: a = 3.880 Å and c = 7.978 Å (Transactions of the Metallurgical Society of AIME 227, 1028, 1963; COD 1523443). The relaxed volume is 1.0% smaller."], "notes_on_the_results": {"notes": ["Relaxed TaPd₃: space group I4/mmm, 4 atoms in the primitive cell, 14.86 Å³ per atom, 13.97 g/cm³", "Neighbours: Ta has 12 Pd (4 at 2.74 and 8 at 2.77 Å) [cuboctahedron]. Pd1 has 4 Ta at 2.74 Å and 8 Pd at 2.77 Å [cuboctahedron]. Pd2 has 8 Pd (4 at 2.74 and 4 at 2.77 Å) and 4 Ta at 2.77 Å [cuboctahedron]. The shortest Ta–Ta distance is 3.87 Å.", "Formation energy: −0.526 eV per atom, from bcc Ta (space group Im-3m) and fcc Pd (space group Fm-3m).", "Magnetism: no moments. No lower state came from starting with parallel spins.", "Band gap (AM05): none, so it is a metal. The density of states at the Fermi level, averaged over about 0.1 eV, is 0.34 per eV per atom."]}, "run_times": {"this_calculation": ["VASP, AM05 single point, 3 runs (4 atoms, light settings): from 11 s (400 k-points) to 26 s (400 k-points, spin-polarised) on 16 vCPUs (Intel Xeon), summing to 50 s.", "The learned potential PET-OMat, finite-difference Hessian to precondition DFT's relaxation, 2 runs (4 atoms): 11 to 12 s each on 4 vCPUs.", "VASP, AM05 relaxation, 2 runs (4 atoms, 3 steps): 35 s (400 k-points) and 2.2 min (2,025 k-points) on 16 vCPUs.", "VASP, AM05 single point with band energies (4 atoms, 800 k-points, bands at 199 k-points): 47 s on 16 vCPUs (AMD EPYC).", "Together these used 72 vCPU-minutes."]}}